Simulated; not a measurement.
{"material": "HfNi₂Si₂ on CdZnTe₂(001)", "family": "metallic compounds on III–V and II–VI semiconductors", "design": {"semiconductor": "CdZnTe2", "face": "(001)", "contact": "HfNi2Si2"}, "name": "HfNi₂Si₂ on CdZnTe₂(001)", "semiconductor": "CdZnTe2", "semiconductor_face": "(001)", "contact": "HfNi2Si2", "contact_structure": "relaxed from COD 1539240", "contact_space_group": "I4/mmm", "spin": "none, so any magnetic order is left out", "terminating_element": null, "segregated_element": null, "method": "Periodic cells of alternating semiconductor and contact, each with two interfaces and its own orientation of the contact, which takes the strain. The learned potential PET-MAD chose each cell's endings and arrangement. Our DFT code then relaxed all but the semiconductor's middle in r²SCAN (PAW, 480 eV). A barrier joins r²SCAN's Fermi level to the bulk's HSE06 band edges through the electrostatic potential in that middle, with spin–orbit coupling in the valence edge. It and the interface energy are means of the cell's two interfaces. The interface energy is against the bulk semiconductor and the strained contact, whose strain energy is the learned potential's, at the chemical potentials given, and against the pure element for any added atoms. A relaxation has settled once its forces are under 0.12 eV/Å and the next step promises under 0.03 eV, or once they are under 0.35 eV/Å and two steps have gained under 0.03 eV.", "check_against_measurements": {"summary": "This method failed its comparison with measurements on such contacts. Against 47 published barriers of cleanly laid contacts on III–V crystals, nearly all pure metals and two on an antimony-covered face, it was 0.30 eV off (root mean square), and 0.19 eV too low on average. The difference between two contacts on one crystal was 0.22 eV off, which is worse than the 0.17 eV of predicting none, though the difference between two semiconductors under one metal did beat that. These compounds, the ordered alloys and interface energies are unchecked. So these values are this method's, and aren't known to be a real contact's.", "properties": {}}, "notes": ["every interface is clean and at 0 K; the search lets the outer 3 to 4 Å of each crystal mix, which for a reactive metal can take up most or all of the contact, as that may be only 11 Å thick", "the search is short and can miss the lowest arrangement, and the barriers have no image lowering or band bending", "the k-mesh is shifted to leave out the zone's centre, so states at a band's very edge aren't sampled; a negative barrier means that the Fermi level lies in the band, and its size is rough", "VASP supplied the band edges' small steps from the k-mesh to the true extrema, and the spin–orbit shift", "CdZnTe₂ is an ordered crystal, which stands for the alloy with equal parts", "a parent compound's calculated gap is 0.2 to 0.4 eV too narrow, so this crystal's is probably narrower than the real alloy's", "the comparison with measurements above has no II–VI crystal; in a separate one, electron barriers on ZnS, ZnTe and CdTe were nearly 0.4 eV too low"], "caution": "Some of these results are doubtful; see the notes after them.", "electron_barrier_eV": 0.84, "hole_barrier_eV": 0.64, "hse06_band_gap_eV": 1.48, "interface_energy_J_per_m2": 1.28, "values_are": "means over the cells", "cells_without_a_result": 0, "barrier_standard_error_eV": 0.15, "barrier_standard_error_is": "from the difference between a cell's two interfaces", "chemical_potentials_against_the_elements_eV": {"Cd": -0.74, "Zn": -0.74, "Te": -0.37, "Hf": -1.29, "Ni": -0.65, "Si": -0.65}, "cells": [{"contact_face": "(110)", "contact_strains_percent": [-0.4, -5.1], "area_angstrom2": 119.8, "formula": "Cd24Hf25Ni56Si50Te54Zn23", "electron_barrier_eV": 0.96, "hole_barrier_eV": 0.51, "interface_energy_J_per_m2": 1.31, "rough_electron_barriers_at_the_semiconductors_upper_and_lower_faces_from_the_field_in_its_middle_eV": [1.06, 0.87], "k_mesh": [4, 2, 1], "largest_force_eV_per_angstrom": 0.064, "relaxation_settled": true, "thickest_mixed_layer_angstrom": 0.0, "contact_atoms": 131, "contact_atoms_over_3.6_angstrom_from_the_semiconductors": 92, "structure_from_the_learned_potential": {"lattice_angstrom": [[-8.936, 0.0, 0.0], [-4.468, -13.403, 0.0], [-0.036, 1.17, 41.623]], "species": ["Ni", "Ni", "Ni", "Ni", "Ni", "Ni", "Ni", "Ni", "Ni", "Ni", "Hf", "Hf", "Hf", "Si", "Hf", "Si", "Si", "Si", "Hf", "Si", "Si", "Si", "Si", "Si", "Si", "Ni", "Ni", "Ni", "Ni", "Ni", "Ni", "Ni", "Ni", "Ni", "Te", "Te", "Te", "Te", "Te", "Te", "Cd", "Cd", "Cd", "Cd", "Cd", "Cd", "Te", "Te", "Te", "Te", "Te", "Te", "Zn", "Zn", "Zn", "Zn", "Zn", "Zn", "Te", "Te", "Te", "Te", "Te", "Te", "Cd", "Cd", "Cd", "Cd", "Cd", "Cd", "Te", "Te", "Te", "Te", "Te", "Te", "Zn", "Zn", "Zn", "Zn", "Zn", "Zn", "Te", "Te", "Te", "Te", "Te", "Te", "Cd", "Cd", "Cd", "Cd", "Cd", "Cd", "Te", "Te", "Te", "Te", "Te", "Te", "Zn", "Zn", "Zn", "Zn", "Zn", "Zn", "Te", "Te", "Te", "Te", "Te", "Te", "Cd", "Cd", "Cd", "Cd", "Cd", "Cd", "Te", "Te", "Te", "Te", "Te", "Te", "Zn", "Zn", "Zn", "Zn", "Zn", "Te", "Te", "Te", "Te", "Te", "Te", "Ni", "Ni", "Ni", "Ni", "Ni", "Ni", "Ni", "Si", "Si", "Si", "Si", "Si", "Si", "Si", "Si", "Si", "Hf", "Si", "Hf", "Hf", "Hf", "Hf", "Ni", "Ni", "Ni", "Ni", "Ni", "Ni", "Ni", "Ni", "Ni", "Ni", "Si", "Si", "Si", "Si", "Si", "Hf", "Hf", "Hf", "Hf", "Hf", "Si", "Si", "Si", "Si", "Si", "Ni", "Ni", "Ni", "Ni", "Ni", "Ni", "Ni", "Ni", "Ni", "Ni", "Si", "Si", "Si", "Si", "Si", "Hf", "Hf", "Hf", "Hf", "Hf", "Si", "Si", "Si", "Si", "Si", "Ni", "Ni", "Ni", "Ni", "Ni", "Ni", "Ni", "Ni", "Ni", "Ni", "Si", "Si", "Si", "Si", "Si", "Hf", "Hf", "Hf", "Hf", "Hf", "Si", "Si", "Si", "Si", "Si"], "cartesian_positions_angstrom": [[-6.668, -7.9, -17.782], [-6.65, -13.25, -17.749], [-6.811, -2.578, -17.621], [-2.255, -5.255, -17.64], [-8.96, -11.94, -17.632], [-8.955, -6.543, -17.651], [-11.272, -10.648, -17.589], [-4.495, -3.959, -17.615], [-9.0, -1.185, -17.529], [-4.511, -9.308, -17.448], [-11.179, -7.916, -16.467], [-2.279, -2.63, -16.442], [-6.758, -5.219, -16.428], [-3.847, -0.244, -16.413], [-11.199, -13.327, -16.402], [-5.043, -2.264, -16.326], [-9.478, -10.247, -16.319], [-8.215, -8.156, -16.31], [-6.741, -10.619, -16.366], [-3.998, -5.665, -16.262], [-9.493, -4.848, -16.233], [-5.232, -7.605, -16.137], [-5.161, -12.984, -16.114], [-8.446, -2.754, -16.063], [-3.939, -10.998, -16.023], [-9.011, -12.043, -14.967], [-9.018, -6.595, -14.97], [-4.489, -3.967, -14.873], [-2.297, -5.346, -14.877], [-6.634, -2.505, -14.803], [-11.119, -10.25, -14.802], [-4.496, -9.208, -14.78], [-4.069, -1.283, -14.466], [-8.803, -9.187, -14.461], [-6.768, -12.797, -13.914], [-10.884, -7.764, -13.616], [-2.395, -3.108, -13.59], [-6.733, -4.747, -13.569], [-6.345, -0.258, -13.57], [-6.566, -8.936, -13.309], [-3.758, -10.856, -12.872], [-3.92, -5.612, -12.754], [-9.666, -10.888, -12.654], [-6.752, -2.408, -11.476], [-6.622, -11.03, -11.317], [-6.851, -6.863, -11.303], [-9.233, -2.293, -10.319], [-4.272, -2.299, -10.274], [-9.312, -6.675, -10.21], [-4.344, -6.612, -10.148], [-4.155, -11.266, -10.11], [-9.026, -11.192, -9.983], [-9.003, -4.449, -8.758], [-8.909, -0.265, -8.714], [-8.933, -8.783, -8.69], [-4.374, -8.967, -8.727], [-4.492, -0.224, -8.686], [-4.518, -4.347, -8.642], [-11.149, -8.932, -7.204], [-2.269, -4.461, -7.204], [-6.647, -8.925, -7.296], [-6.774, -4.464, -7.247], [-6.71, -0.025, -7.228], [-2.226, 0.003, -7.262], [-11.169, -11.169, -5.514], [-2.234, -6.702, -5.514], [-6.702, -11.169, -5.514], [-6.702, -6.702, -5.514], [-6.702, -2.234, -5.514], [-2.234, -2.234, -5.514], [-8.936, -11.169, -3.791], [-8.936, -6.702, -3.791], [-4.468, -11.169, -3.791], [-4.468, -6.702, -3.791], [-4.468, -2.234, -3.791], [-8.936, -2.234, -3.791], [-8.936, -8.936, -2.326], [-8.936, -4.468, -2.326], [-4.468, -8.936, -2.326], [-4.468, -4.468, -2.326], [-4.468, 0.0, -2.326], [0.0, 0.0, -2.326], [-11.169, -8.936, -0.862], [-2.234, -4.468, -0.862], [-6.702, -8.936, -0.862], [-6.702, -4.468, -0.862], [-6.702, 0.0, -0.862], [-2.234, 0.0, -0.862], [-11.169, -11.169, 0.862], [-2.234, -6.702, 0.862], [-6.702, -11.169, 0.862], [-6.702, -6.702, 0.862], [-6.702, -2.234, 0.862], [-2.234, -2.234, 0.862], [-8.936, -11.169, 2.586], [-8.936, -6.702, 2.586], [-4.468, -11.169, 2.586], [-4.468, -6.702, 2.586], [-4.468, -2.234, 2.586], [-8.936, -2.234, 2.586], [-8.936, -8.936, 4.05], [-8.936, -4.468, 4.05], [-4.468, -8.936, 4.05], [-4.468, -4.468, 4.05], [-4.468, 0.0, 4.05], [0.0, 0.0, 4.05], [-11.169, -8.936, 5.514], [-2.234, -4.468, 5.514], [-6.702, -8.936, 5.514], [-6.702, -4.468, 5.514], [-6.702, 0.0, 5.514], [-2.234, 0.0, 5.514], [-10.999, -11.18, 7.23], [-2.383, -6.714, 7.249], [-6.771, -11.166, 7.226], [-6.554, -6.711, 7.264], [-6.619, -2.238, 7.235], [-2.382, -2.228, 7.238], [-4.422, -11.181, 8.847], [-8.944, -6.557, 8.866], [-8.882, -10.987, 9.055], [-8.968, -2.14, 8.875], [-4.509, -2.425, 9.052], [-4.454, -6.586, 9.113], [-8.884, -13.414, 9.82], [-4.331, -8.926, 10.17], [-9.021, -4.342, 10.283], [-4.495, -13.345, 10.33], [-8.749, -7.295, 11.391], [-11.094, -12.976, 11.713], [-2.29, -0.395, 11.722], [-6.564, -9.199, 11.729], [-6.796, -4.218, 11.755], [-11.052, -8.812, 11.912], [-2.336, -4.866, 12.028], [-6.772, -6.758, 12.871], [-8.924, -5.316, 12.917], [-6.864, -11.589, 12.95], [-9.702, -10.893, 12.915], [-4.467, -8.19, 12.955], [0.004, -0.006, 12.945], [-6.731, -1.725, 12.972], [-8.521, -12.35, 14.237], [-5.019, -6.404, 14.247], [-3.833, -4.378, 14.275], [-5.021, -1.126, 14.262], [-8.472, -7.122, 14.26], [-9.732, -3.712, 14.26], [-5.099, -11.719, 14.3], [-8.476, -1.763, 14.316], [-9.615, -9.153, 14.348], [-2.288, -6.788, 14.432], [-3.846, -9.785, 14.374], [-2.284, -1.295, 14.504], [-11.291, -12.188, 14.56], [-6.745, -9.394, 14.588], [-6.753, -4.098, 14.546], [-9.016, -5.397, 15.59], [-4.482, -2.759, 15.666], [-0.099, -0.044, 15.636], [-4.498, -8.081, 15.682], [-6.748, -6.738, 15.679], [-6.832, -12.083, 15.701], [-9.034, -10.775, 15.768], [-6.729, -1.418, 15.714], [-2.301, -4.054, 15.837], [-11.202, -9.437, 15.864], [-10.627, -5.763, 17.116], [-6.19, -3.111, 17.11], [-1.749, -0.346, 17.11], [-10.712, -11.183, 17.176], [-6.197, -8.409, 17.119], [-8.992, -2.714, 17.174], [-4.556, -0.05, 17.165], [-4.555, -10.781, 17.161], [-8.984, -8.068, 17.186], [-4.521, -5.437, 17.178], [-2.841, -7.711, 17.142], [-7.356, -5.084, 17.099], [-2.849, -2.33, 17.142], [-11.835, -13.159, 17.12], [-7.325, -10.397, 17.145], [-2.289, -4.064, 18.437], [-6.768, -1.421, 18.45], [-6.782, -12.095, 18.478], [-11.228, -9.435, 18.456], [-6.772, -6.742, 18.469], [-8.985, -5.411, 18.557], [-4.532, -2.725, 18.52], [-0.087, -0.052, 18.544], [-9.006, -10.775, 18.543], [-4.529, -8.089, 18.523], [-8.442, -7.118, 19.882], [-3.975, -4.424, 19.844], [-8.447, -1.751, 19.859], [-8.456, -12.473, 19.877], [-3.973, -9.8, 19.846], [-6.768, -4.066, 19.845], [-2.303, -1.389, 19.857], [-11.247, -12.13, 19.87], [-6.761, -9.427, 19.856], [-2.298, -6.752, 19.858], [-9.557, -9.074, 19.875], [-5.086, -6.382, 19.851], [-9.56, -3.709, 19.864], [-5.098, -1.031, 19.859], [-5.095, -11.752, 19.869], [-9.016, -5.416, 21.2], [-4.534, -2.731, 21.183], [-0.067, -0.054, 21.19], [-9.018, -10.775, 21.216], [-4.512, -8.09, 21.146], [-6.751, -6.769, 21.267], [-2.304, -4.089, 21.25], [-6.775, -1.37, 21.263], [-6.773, -12.122, 21.278], [-11.24, -9.425, 21.268], [-6.136, -8.456, 22.599], [-10.699, -5.794, 22.585], [-6.214, -3.051, 22.588], [-1.734, -0.436, 22.583], [-10.704, -11.129, 22.607], [-4.527, -5.414, 22.547], [-9.006, -2.728, 22.552], [-4.547, -0.073, 22.59], [-4.526, -10.755, 22.53], [-9.005, -8.088, 22.622], [-7.313, -10.385, 22.572], [-2.914, -7.778, 22.64], [-7.312, -5.027, 22.543], [-2.858, -2.404, 22.586], [-11.826, -13.11, 22.623]]}, "structure_relaxed_in_r2scan": {"lattice_angstrom": [[-8.936, 0.0, 0.0], [-4.468, -13.403, 0.0], [-0.04, 1.172, 41.664]], "species": ["Ni", "Ni", "Ni", "Ni", "Ni", "Ni", "Ni", "Ni", "Ni", "Ni", "Hf", "Hf", "Hf", "Si", "Hf", "Si", "Si", "Si", "Hf", "Si", "Si", "Si", "Si", "Si", "Si", "Ni", "Ni", "Ni", "Ni", "Ni", "Ni", "Ni", "Ni", "Ni", "Te", "Te", "Te", "Te", "Te", "Te", "Cd", "Cd", "Cd", "Cd", "Cd", "Cd", "Te", "Te", "Te", "Te", "Te", "Te", "Zn", "Zn", "Zn", "Zn", "Zn", "Zn", "Te", "Te", "Te", "Te", "Te", "Te", "Cd", "Cd", "Cd", "Cd", "Cd", "Cd", "Te", "Te", "Te", "Te", "Te", "Te", "Zn", "Zn", "Zn", "Zn", "Zn", "Zn", "Te", "Te", "Te", "Te", "Te", "Te", "Cd", "Cd", "Cd", "Cd", "Cd", "Cd", "Te", "Te", "Te", "Te", "Te", "Te", "Zn", "Zn", "Zn", "Zn", "Zn", "Zn", "Te", "Te", "Te", "Te", "Te", "Te", "Cd", "Cd", "Cd", "Cd", "Cd", "Cd", "Te", "Te", "Te", "Te", "Te", "Te", "Zn", "Zn", "Zn", "Zn", "Zn", "Te", "Te", "Te", "Te", "Te", "Te", "Ni", "Ni", "Ni", "Ni", "Ni", "Ni", "Ni", "Si", "Si", "Si", "Si", "Si", "Si", "Si", "Si", "Si", "Hf", "Si", "Hf", "Hf", "Hf", "Hf", "Ni", "Ni", "Ni", "Ni", "Ni", "Ni", "Ni", "Ni", "Ni", "Ni", "Si", "Si", "Si", "Si", "Si", "Hf", "Hf", "Hf", "Hf", "Hf", "Si", "Si", "Si", "Si", "Si", "Ni", "Ni", "Ni", "Ni", "Ni", "Ni", "Ni", "Ni", "Ni", "Ni", "Si", "Si", "Si", "Si", "Si", "Hf", "Hf", "Hf", "Hf", "Hf", "Si", "Si", "Si", "Si", "Si", "Ni", "Ni", "Ni", "Ni", "Ni", "Ni", "Ni", "Ni", "Ni", "Ni", "Si", "Si", "Si", "Si", "Si", "Hf", "Hf", "Hf", "Hf", "Hf", "Si", "Si", "Si", "Si", "Si"], "cartesian_positions_angstrom": [[-6.665, -7.897, -17.782], [-6.641, -13.244, -17.754], [-6.793, -2.583, -17.639], [-2.261, -5.242, -17.658], [-8.964, -11.939, -17.639], [-8.957, -6.528, -17.637], [-11.279, -10.656, -17.576], [-4.492, -3.965, -17.602], [-8.993, -1.193, -17.496], [-4.5, -9.326, -17.472], [-11.179, -7.892, -16.482], [-2.28, -2.64, -16.468], [-6.756, -5.185, -16.454], [-3.85, -0.247, -16.427], [-11.19, -13.323, -16.423], [-5.042, -2.272, -16.32], [-9.492, -10.281, -16.302], [-8.266, -8.214, -16.378], [-6.733, -10.612, -16.358], [-3.974, -5.652, -16.244], [-9.518, -4.856, -16.233], [-5.17, -7.602, -16.207], [-5.139, -12.959, -16.135], [-8.424, -2.804, -16.111], [-3.933, -10.982, -16.027], [-8.989, -12.058, -14.961], [-8.986, -6.618, -15.019], [-4.501, -3.972, -14.852], [-2.288, -5.367, -14.849], [-6.649, -2.523, -14.822], [-11.135, -10.208, -14.81], [-4.551, -9.203, -14.809], [-4.074, -1.305, -14.48], [-8.782, -9.176, -14.472], [-6.744, -12.802, -13.911], [-10.829, -7.736, -13.621], [-2.416, -3.103, -13.609], [-6.746, -4.742, -13.578], [-6.359, -0.285, -13.589], [-6.562, -8.959, -13.316], [-3.771, -10.822, -12.873], [-3.913, -5.583, -12.747], [-9.679, -10.863, -12.679], [-6.748, -2.394, -11.458], [-6.63, -11.082, -11.319], [-6.846, -6.852, -11.31], [-9.233, -2.297, -10.32], [-4.263, -2.293, -10.273], [-9.308, -6.664, -10.208], [-4.339, -6.607, -10.146], [-4.155, -11.266, -10.106], [-9.046, -11.191, -9.999], [-8.988, -4.445, -8.755], [-8.916, -0.28, -8.7], [-8.925, -8.774, -8.696], [-4.385, -8.97, -8.724], [-4.492, -0.23, -8.683], [-4.514, -4.334, -8.637], [-11.146, -8.933, -7.21], [-2.261, -4.463, -7.205], [-6.649, -8.923, -7.29], [-6.766, -4.464, -7.244], [-6.71, -0.025, -7.231], [-2.227, 0.001, -7.257], [-11.169, -11.169, -5.514], [-2.234, -6.702, -5.514], [-6.702, -11.169, -5.514], [-6.702, -6.702, -5.514], [-6.702, -2.234, -5.514], [-2.234, -2.234, -5.514], [-8.936, -11.169, -3.791], [-8.936, -6.702, -3.791], [-4.468, -11.169, -3.791], [-4.468, -6.702, -3.791], [-4.468, -2.234, -3.791], [-8.936, -2.234, -3.791], [-8.936, -8.936, -2.326], [-8.936, -4.468, -2.326], [-4.468, -8.936, -2.326], [-4.468, -4.468, -2.326], [-4.468, 0.0, -2.326], [0.0, 0.0, -2.326], [-11.169, -8.936, -0.862], [-2.234, -4.468, -0.862], [-6.702, -8.936, -0.862], [-6.702, -4.468, -0.862], [-6.702, 0.0, -0.862], [-2.234, 0.0, -0.862], [-11.169, -11.169, 0.862], [-2.234, -6.702, 0.862], [-6.702, -11.169, 0.862], [-6.702, -6.702, 0.862], [-6.702, -2.234, 0.862], [-2.234, -2.234, 0.862], [-8.936, -11.169, 2.586], [-8.936, -6.702, 2.586], [-4.468, -11.169, 2.586], [-4.468, -6.702, 2.586], [-4.468, -2.234, 2.586], [-8.936, -2.234, 2.586], [-8.936, -8.936, 4.05], [-8.936, -4.468, 4.05], [-4.468, -8.936, 4.05], [-4.468, -4.468, 4.05], [-4.468, 0.0, 4.05], [0.0, 0.0, 4.05], [-11.169, -8.936, 5.514], [-2.234, -4.468, 5.514], [-6.702, -8.936, 5.514], [-6.702, -4.468, 5.514], [-6.702, 0.0, 5.514], [-2.234, 0.0, 5.514], [-11.014, -11.179, 7.221], [-2.39, -6.715, 7.246], [-6.768, -11.168, 7.219], [-6.541, -6.712, 7.265], [-6.619, -2.238, 7.23], [-2.38, -2.231, 7.232], [-4.425, -11.164, 8.851], [-8.938, -6.556, 8.843], [-8.89, -10.973, 9.03], [-8.967, -2.159, 8.872], [-4.504, -2.433, 9.042], [-4.446, -6.574, 9.113], [-8.88, -13.408, 9.728], [-4.346, -8.909, 10.196], [-9.0, -4.359, 10.304], [-4.485, -13.351, 10.305], [-8.796, -7.23, 11.377], [-11.086, -12.977, 11.717], [-2.281, -0.394, 11.714], [-6.603, -9.209, 11.72], [-6.754, -4.233, 11.765], [-11.034, -8.823, 11.939], [-2.353, -4.802, 12.063], [-6.776, -6.762, 12.836], [-8.929, -5.281, 12.906], [-6.88, -11.613, 12.959], [-9.706, -10.85, 12.985], [-4.467, -8.246, 12.939], [0.012, -0.003, 12.892], [-6.695, -1.733, 12.983], [-8.516, -12.392, 14.247], [-5.037, -6.442, 14.218], [-3.876, -4.422, 14.322], [-5.035, -1.112, 14.3], [-8.456, -7.084, 14.237], [-9.679, -3.716, 14.313], [-5.096, -11.733, 14.261], [-8.471, -1.746, 14.272], [-9.616, -9.083, 14.387], [-2.287, -6.774, 14.421], [-3.893, -9.784, 14.428], [-2.288, -1.274, 14.506], [-11.28, -12.215, 14.558], [-6.746, -9.361, 14.586], [-6.758, -4.129, 14.574], [-9.013, -5.424, 15.618], [-4.485, -2.76, 15.649], [-0.096, -0.043, 15.6], [-4.511, -8.058, 15.688], [-6.746, -6.738, 15.663], [-6.814, -12.09, 15.668], [-9.035, -10.773, 15.7], [-6.76, -1.426, 15.704], [-2.298, -4.061, 15.833], [-11.217, -9.435, 15.87], [-10.635, -5.766, 17.126], [-6.186, -3.105, 17.111], [-1.729, -0.34, 17.103], [-10.685, -11.188, 17.159], [-6.206, -8.408, 17.129], [-8.993, -2.72, 17.163], [-4.55, -0.047, 17.166], [-4.549, -10.787, 17.176], [-8.991, -8.072, 17.205], [-4.532, -5.427, 17.186], [-2.86, -7.712, 17.153], [-7.345, -5.092, 17.118], [-2.857, -2.325, 17.129], [-11.849, -13.159, 17.116], [-7.339, -10.415, 17.119], [-2.288, -4.049, 18.426], [-6.767, -1.419, 18.445], [-6.78, -12.09, 18.471], [-11.228, -9.449, 18.444], [-6.776, -6.748, 18.492], [-8.991, -5.413, 18.562], [-4.525, -2.718, 18.525], [-0.087, -0.055, 18.564], [-9.003, -10.781, 18.551], [-4.538, -8.094, 18.541], [-8.446, -7.116, 19.898], [-3.961, -4.42, 19.848], [-8.437, -1.757, 19.866], [-8.442, -12.471, 19.89], [-3.966, -9.797, 19.855], [-6.764, -4.064, 19.849], [-2.3, -1.381, 19.868], [-11.247, -12.13, 19.881], [-6.766, -9.42, 19.87], [-2.299, -6.758, 19.879], [-9.565, -9.084, 19.879], [-5.087, -6.38, 19.866], [-9.567, -3.714, 19.871], [-5.102, -1.03, 19.861], [-5.106, -11.752, 19.88], [-9.016, -5.416, 21.209], [-4.536, -2.728, 21.183], [-0.064, -0.056, 21.181], [-9.017, -10.78, 21.232], [-4.513, -8.084, 21.16], [-6.755, -6.762, 21.287], [-2.304, -4.083, 21.273], [-6.773, -1.364, 21.278], [-6.768, -12.12, 21.312], [-11.24, -9.427, 21.281], [-6.137, -8.45, 22.626], [-10.691, -5.782, 22.613], [-6.204, -3.05, 22.602], [-1.708, -0.424, 22.616], [-10.706, -11.118, 22.631], [-4.526, -5.398, 22.554], [-9.001, -2.723, 22.566], [-4.548, -0.067, 22.582], [-4.53, -10.748, 22.551], [-9.006, -8.104, 22.602], [-7.323, -10.385, 22.602], [-2.905, -7.787, 22.664], [-7.327, -5.029, 22.573], [-2.87, -2.393, 22.602], [-11.844, -13.113, 22.649]]}}, {"contact_face": "(110)", "contact_strains_percent": [3.8, -5.1], "area_angstrom2": 99.8, "formula": "Cd15Hf22Ni41Si40Te40Zn20", "electron_barrier_eV": 0.77, "hole_barrier_eV": 0.71, "interface_energy_J_per_m2": 1.39, "rough_electron_barriers_at_the_semiconductors_upper_and_lower_faces_from_the_field_in_its_middle_eV": [0.82, 0.71], "depth_of_the_deepest_atom_whose_bonding_differs_from_the_bulks_angstrom": 4.6, "k_mesh": [4, 4, 1], "largest_force_eV_per_angstrom": 0.047, "relaxation_settled": true, "thickest_mixed_layer_angstrom": 0.6, "contact_atoms": 103, "contact_atoms_over_3.6_angstrom_from_the_semiconductors": 70, "structure_from_the_learned_potential": {"lattice_angstrom": [[4.468, 8.936, 0.0], [-8.936, 4.468, 0.0], [2.118, -2.485, 37.533]], "species": ["Ni", "Ni", "Ni", "Ni", "Ni", "Ni", "Ni", "Ni", "Hf", "Hf", "Hf", "Si", "Si", "Si", "Si", "Hf", "Si", "Si", "Si", "Si", "Ni", "Ni", "Ni", "Ni", "Ni", "Zn", "Hf", "Te", "Te", "Te", "Te", "Te", "Zn", "Zn", "Zn", "Zn", "Te", "Te", "Te", "Te", "Te", "Cd", "Cd", "Cd", "Cd", "Cd", "Te", "Te", "Te", "Te", "Te", "Zn", "Zn", "Zn", "Zn", "Zn", "Te", "Te", "Te", "Te", "Te", "Cd", "Cd", "Cd", "Cd", "Cd", "Te", "Te", "Te", "Te", "Te", "Zn", "Zn", "Zn", "Zn", "Zn", "Te", "Te", "Te", "Te", "Te", "Cd", "Cd", "Cd", "Cd", "Cd", "Te", "Te", "Te", "Te", "Te", "Zn", "Zn", "Zn", "Te", "Te", "Te", "Zn", "Te", "Te", "Hf", "Zn", "Ni", "Ni", "Ni", "Ni", "Hf", "Si", "Si", "Si", "Si", "Si", "Si", "Si", "Si", "Hf", "Hf", "Hf", "Ni", "Ni", "Ni", "Ni", "Ni", "Ni", "Ni", "Ni", "Si", "Si", "Si", "Si", "Hf", "Hf", "Hf", "Hf", "Si", "Si", "Si", "Si", "Ni", "Ni", "Ni", "Ni", "Ni", "Ni", "Ni", "Ni", "Si", "Si", "Si", "Si", "Hf", "Hf", "Hf", "Hf", "Si", "Si", "Si", "Si", "Ni", "Ni", "Ni", "Ni", "Ni", "Ni", "Ni", "Ni", "Si", "Si", "Si", "Si", "Hf", "Hf", "Hf", "Hf", "Si", "Si", "Si", "Si"], "cartesian_positions_angstrom": [[-4.443, 10.869, -14.118], [-0.035, 3.02, -14.096], [-2.187, 4.174, -14.083], [-2.245, 9.751, -14.039], [-6.702, 6.354, -14.021], [2.28, 7.526, -14.016], [-4.423, 5.26, -13.994], [0.016, 8.632, -13.976], [0.07, 5.937, -12.864], [-4.483, 7.996, -12.866], [-4.454, 2.442, -12.821], [-2.814, 11.524, -12.763], [-1.708, 2.394, -12.734], [1.615, 3.684, -12.774], [2.853, 5.712, -12.769], [0.036, 0.317, -12.812], [-6.155, 4.625, -12.621], [-2.657, 5.859, -12.667], [-1.758, 8.065, -12.638], [1.77, 9.185, -12.575], [-6.622, 6.501, -11.412], [-2.46, 9.835, -11.378], [-4.387, 5.21, -11.378], [2.222, 7.294, -11.335], [-0.02, 8.658, -11.317], [-2.462, 3.901, -10.943], [2.202, 4.617, -10.336], [0.12, 2.104, -10.2], [-4.488, 11.203, -10.106], [-0.541, 10.856, -10.052], [-4.515, 7.264, -10.042], [0.037, 6.427, -9.981], [-4.269, 4.545, -8.905], [0.212, 8.766, -8.685], [0.157, 0.034, -8.55], [-4.422, 9.28, -8.147], [-6.516, 4.486, -7.275], [2.105, 4.488, -7.282], [2.338, 8.921, -7.212], [-2.179, 4.45, -7.315], [-2.073, 8.929, -7.167], [-2.234, 11.169, -5.514], [-6.702, 6.702, -5.514], [2.234, 6.702, -5.514], [-2.234, 2.234, -5.514], [-2.234, 6.702, -5.514], [0.0, 11.169, -3.791], [-4.468, 6.702, -3.791], [-4.468, 11.169, -3.791], [0.0, 2.234, -3.791], [0.0, 6.702, -3.791], [-4.468, 4.468, -2.326], [-4.468, 8.936, -2.326], [0.0, 0.0, -2.326], [0.0, 4.468, -2.326], [0.0, 8.936, -2.326], [-6.702, 4.468, -0.862], [2.234, 4.468, -0.862], [2.234, 8.936, -0.862], [-2.234, 4.468, -0.862], [-2.234, 8.936, -0.862], [-2.234, 11.169, 0.862], [-6.702, 6.702, 0.862], [2.234, 6.702, 0.862], [-2.234, 2.234, 0.862], [-2.234, 6.702, 0.862], [0.0, 11.169, 2.586], [-4.468, 6.702, 2.586], [-4.468, 11.169, 2.586], [0.0, 2.234, 2.586], [0.0, 6.702, 2.586], [-4.468, 4.468, 4.05], [-4.468, 8.936, 4.05], [0.0, 0.0, 4.05], [0.0, 4.468, 4.05], [0.0, 8.936, 4.05], [-6.702, 4.468, 5.514], [2.234, 4.468, 5.514], [2.234, 8.936, 5.514], [-2.234, 4.468, 5.514], [-2.234, 8.936, 5.514], [-2.171, 11.188, 7.239], [-6.719, 6.716, 7.207], [2.157, 6.71, 7.262], [-2.283, 2.232, 7.259], [-2.075, 6.709, 7.229], [-0.007, 10.941, 8.93], [-4.421, 6.56, 8.813], [-4.508, 11.063, 8.942], [0.029, 6.893, 9.146], [0.042, 2.058, 9.016], [-0.066, 4.462, 9.893], [-4.551, 4.274, 10.107], [-4.356, 8.747, 10.194], [2.274, 9.506, 11.433], [-6.731, 8.497, 11.52], [-2.333, 4.7, 11.564], [-4.975, 11.661, 11.534], [-6.751, 4.058, 11.668], [-2.171, 9.271, 11.783], [0.29, 1.752, 12.191], [0.228, 7.437, 12.186], [-4.508, 9.441, 12.799], [-4.504, 3.969, 12.872], [2.152, 6.109, 12.912], [-2.23, 2.63, 12.944], [-2.311, 11.152, 14.187], [-5.194, 5.695, 14.12], [0.341, 5.658, 14.11], [-3.951, 7.702, 14.149], [-4.071, 2.14, 14.17], [-5.062, 11.22, 14.16], [-0.52, 3.415, 14.19], [-8.485, 4.403, 14.209], [-0.649, 8.933, 14.164], [2.111, 8.896, 14.313], [-2.4, 5.472, 14.35], [-6.744, 7.944, 14.384], [-4.544, 9.472, 15.47], [-4.576, 3.928, 15.478], [-2.314, 2.776, 15.502], [2.118, 6.154, 15.504], [-0.066, 1.68, 15.544], [-6.799, 5.045, 15.558], [-0.124, 7.259, 15.592], [-2.31, 8.351, 15.562], [-1.826, 6.59, 16.905], [-6.274, 3.271, 16.837], [-6.257, 8.883, 16.882], [-1.8, 1.035, 16.868], [-0.085, 10.068, 16.914], [-4.562, 6.698, 16.915], [-4.568, 12.276, 16.879], [-0.088, 4.466, 16.914], [-2.864, 4.51, 16.877], [-2.846, 10.13, 16.832], [-7.299, 6.798, 16.897], [1.616, 7.897, 16.884], [-4.572, 3.898, 18.18], [-4.546, 9.505, 18.178], [-0.09, 1.676, 18.19], [-0.097, 7.257, 18.202], [-2.326, 2.78, 18.186], [-2.326, 8.384, 18.182], [-6.798, 5.014, 18.184], [2.136, 6.142, 18.189], [-4.045, 7.735, 19.5], [-8.516, 4.378, 19.498], [0.421, 5.501, 19.519], [-4.044, 2.153, 19.508], [-2.329, 11.169, 19.486], [-6.791, 7.834, 19.509], [2.138, 8.934, 19.52], [-2.338, 5.565, 19.515], [-5.083, 5.663, 19.502], [-5.082, 11.248, 19.502], [-0.612, 3.43, 19.512], [-0.611, 9.021, 19.506], [-6.799, 5.027, 20.818], [2.142, 6.154, 20.833], [-2.325, 2.783, 20.833], [-2.33, 8.375, 20.814], [-4.561, 3.909, 20.828], [-4.564, 9.489, 20.824], [-0.098, 1.665, 20.817], [-0.093, 7.264, 20.829], [-6.265, 8.89, 22.152], [-1.806, 1.036, 22.155], [-1.819, 6.602, 22.12], [-6.279, 3.267, 22.126], [-4.582, 12.266, 22.098], [-0.096, 4.472, 22.116], [-0.081, 10.067, 22.092], [-4.567, 6.693, 22.114], [-7.306, 6.801, 22.116], [1.61, 7.883, 22.167], [-2.86, 4.51, 22.155], [-2.852, 10.141, 22.132]]}, "structure_relaxed_in_r2scan": {"lattice_angstrom": [[4.468, 8.936, 0.0], [-8.936, 4.468, 0.0], [2.128, -2.483, 37.534]], "species": ["Ni", "Ni", "Ni", "Ni", "Ni", "Ni", "Ni", "Ni", "Hf", "Hf", "Hf", "Si", "Si", "Si", "Si", "Hf", "Si", "Si", "Si", "Si", "Ni", "Ni", "Ni", "Ni", "Ni", "Zn", "Hf", "Te", "Te", "Te", "Te", "Te", "Zn", "Zn", "Zn", "Zn", "Te", "Te", "Te", "Te", "Te", "Cd", "Cd", "Cd", "Cd", "Cd", "Te", "Te", "Te", "Te", "Te", "Zn", "Zn", "Zn", "Zn", "Zn", "Te", "Te", "Te", "Te", "Te", "Cd", "Cd", "Cd", "Cd", "Cd", "Te", "Te", "Te", "Te", "Te", "Zn", "Zn", "Zn", "Zn", "Zn", "Te", "Te", "Te", "Te", "Te", "Cd", "Cd", "Cd", "Cd", "Cd", "Te", "Te", "Te", "Te", "Te", "Zn", "Zn", "Zn", "Te", "Te", "Te", "Zn", "Te", "Te", "Hf", "Zn", "Ni", "Ni", "Ni", "Ni", "Hf", "Si", "Si", "Si", "Si", "Si", "Si", "Si", "Si", "Hf", "Hf", "Hf", "Ni", "Ni", "Ni", "Ni", "Ni", "Ni", "Ni", "Ni", "Si", "Si", "Si", "Si", "Hf", "Hf", "Hf", "Hf", "Si", "Si", "Si", "Si", "Ni", "Ni", "Ni", "Ni", "Ni", "Ni", "Ni", "Ni", "Si", "Si", "Si", "Si", "Hf", "Hf", "Hf", "Hf", "Si", "Si", "Si", "Si", "Ni", "Ni", "Ni", "Ni", "Ni", "Ni", "Ni", "Ni", "Si", "Si", "Si", "Si", "Hf", "Hf", "Hf", "Hf", "Si", "Si", "Si", "Si"], "cartesian_positions_angstrom": [[-4.438, 10.881, -14.138], [-0.04, 3.009, -14.089], [-2.194, 4.175, -14.081], [-2.241, 9.763, -14.036], [-6.704, 6.356, -14.02], [2.279, 7.528, -14.015], [-4.437, 5.264, -13.988], [0.013, 8.638, -13.963], [0.106, 5.954, -12.866], [-4.49, 7.978, -12.858], [-4.466, 2.454, -12.838], [-2.821, 11.545, -12.775], [-1.729, 2.385, -12.751], [1.61, 3.674, -12.775], [2.865, 5.699, -12.793], [0.027, 0.34, -12.808], [-6.169, 4.639, -12.62], [-2.657, 5.871, -12.678], [-1.756, 8.066, -12.637], [1.761, 9.182, -12.575], [-6.62, 6.495, -11.405], [-2.491, 9.856, -11.405], [-4.384, 5.21, -11.394], [2.258, 7.298, -11.37], [-0.027, 8.651, -11.3], [-2.526, 3.831, -10.946], [2.237, 4.637, -10.372], [0.11, 2.102, -10.203], [-4.479, 11.217, -10.096], [-0.562, 10.847, -10.079], [-4.525, 7.247, -10.024], [0.076, 6.432, -9.998], [-4.241, 4.565, -8.907], [0.235, 8.777, -8.701], [0.18, 0.05, -8.547], [-4.447, 9.29, -8.123], [-6.495, 4.481, -7.259], [2.086, 4.486, -7.258], [2.35, 8.921, -7.206], [-2.156, 4.452, -7.304], [-2.077, 8.926, -7.17], [-2.234, 11.169, -5.514], [-6.702, 6.702, -5.514], [2.234, 6.702, -5.514], [-2.234, 2.234, -5.514], [-2.234, 6.702, -5.514], [0.0, 11.169, -3.791], [-4.468, 6.702, -3.791], [-4.468, 11.169, -3.791], [0.0, 2.234, -3.791], [0.0, 6.702, -3.791], [-4.468, 4.468, -2.326], [-4.468, 8.936, -2.326], [0.0, 0.0, -2.326], [0.0, 4.468, -2.326], [0.0, 8.936, -2.326], [-6.702, 4.468, -0.862], [2.234, 4.468, -0.862], [2.234, 8.936, -0.862], [-2.234, 4.468, -0.862], [-2.234, 8.936, -0.862], [-2.234, 11.169, 0.862], [-6.702, 6.702, 0.862], [2.234, 6.702, 0.862], [-2.234, 2.234, 0.862], [-2.234, 6.702, 0.862], [0.0, 11.169, 2.586], [-4.468, 6.702, 2.586], [-4.468, 11.169, 2.586], [0.0, 2.234, 2.586], [0.0, 6.702, 2.586], [-4.468, 4.468, 4.05], [-4.468, 8.936, 4.05], [0.0, 0.0, 4.05], [0.0, 4.468, 4.05], [0.0, 8.936, 4.05], [-6.702, 4.468, 5.514], [2.234, 4.468, 5.514], [2.234, 8.936, 5.514], [-2.234, 4.468, 5.514], [-2.234, 8.936, 5.514], [-2.183, 11.191, 7.235], [-6.72, 6.718, 7.214], [2.13, 6.7, 7.254], [-2.302, 2.238, 7.258], [-2.086, 6.704, 7.23], [-0.032, 10.936, 8.928], [-4.426, 6.554, 8.83], [-4.526, 11.025, 8.911], [0.012, 6.893, 9.119], [0.03, 2.045, 8.998], [-0.068, 4.461, 9.856], [-4.567, 4.257, 10.129], [-4.356, 8.748, 10.224], [2.267, 9.487, 11.428], [-6.752, 8.484, 11.531], [-2.342, 4.69, 11.572], [-5.015, 11.603, 11.487], [-6.802, 4.025, 11.69], [-2.167, 9.224, 11.819], [0.274, 1.767, 12.195], [0.235, 7.496, 12.295], [-4.508, 9.431, 12.807], [-4.523, 3.969, 12.863], [2.145, 6.087, 12.922], [-2.195, 2.633, 12.934], [-2.292, 11.159, 14.198], [-5.169, 5.713, 14.132], [0.343, 5.646, 14.142], [-3.972, 7.723, 14.188], [-4.038, 2.17, 14.178], [-5.062, 11.223, 14.145], [-0.51, 3.428, 14.206], [-8.489, 4.408, 14.214], [-0.605, 8.983, 14.255], [2.132, 8.902, 14.304], [-2.403, 5.461, 14.354], [-6.736, 7.954, 14.412], [-4.536, 9.514, 15.478], [-4.568, 3.945, 15.471], [-2.298, 2.812, 15.494], [2.126, 6.156, 15.506], [-0.071, 1.678, 15.528], [-6.804, 5.04, 15.541], [-0.134, 7.246, 15.61], [-2.316, 8.358, 15.576], [-1.829, 6.6, 16.92], [-6.266, 3.284, 16.832], [-6.252, 8.891, 16.895], [-1.796, 1.047, 16.857], [-0.075, 10.074, 16.902], [-4.567, 6.705, 16.908], [-4.575, 12.272, 16.885], [-0.082, 4.482, 16.912], [-2.866, 4.519, 16.886], [-2.842, 10.139, 16.844], [-7.311, 6.797, 16.894], [1.609, 7.9, 16.875], [-4.576, 3.898, 18.178], [-4.543, 9.513, 18.179], [-0.093, 1.679, 18.194], [-0.097, 7.267, 18.213], [-2.322, 2.784, 18.179], [-2.321, 8.394, 18.192], [-6.799, 5.02, 18.181], [2.14, 6.162, 18.187], [-4.042, 7.742, 19.5], [-8.507, 4.385, 19.506], [0.428, 5.513, 19.521], [-4.033, 2.168, 19.508], [-2.325, 11.181, 19.492], [-6.784, 7.843, 19.508], [2.145, 8.936, 19.5], [-2.338, 5.566, 19.516], [-5.084, 5.664, 19.498], [-5.079, 11.244, 19.509], [-0.612, 3.432, 19.517], [-0.609, 9.031, 19.515], [-6.789, 5.044, 20.825], [2.143, 6.158, 20.837], [-2.325, 2.782, 20.84], [-2.331, 8.37, 20.816], [-4.556, 3.919, 20.832], [-4.559, 9.491, 20.83], [-0.088, 1.675, 20.821], [-0.094, 7.269, 20.84], [-6.259, 8.902, 22.154], [-1.795, 1.047, 22.154], [-1.811, 6.6, 22.125], [-6.271, 3.278, 22.122], [-4.574, 12.271, 22.106], [-0.086, 4.475, 22.116], [-0.073, 10.084, 22.098], [-4.565, 6.69, 22.111], [-7.302, 6.804, 22.126], [1.618, 7.889, 22.16], [-2.853, 4.511, 22.155], [-2.847, 10.15, 22.125]]}}, {"contact_face": "(001)", "contact_strains_percent": [-5.1, -5.1], "area_angstrom2": 99.8, "formula": "Cd20Hf32Ni49Si48Te48Zn20", "electron_barrier_eV": 0.78, "hole_barrier_eV": 0.7, "interface_energy_J_per_m2": 1.14, "rough_electron_barriers_at_the_semiconductors_upper_and_lower_faces_from_the_field_in_its_middle_eV": [1.2, 0.35], "k_mesh": [4, 4, 1], "largest_force_eV_per_angstrom": 0.107, "relaxation_settled": true, "thickest_mixed_layer_angstrom": 0.0, "contact_atoms": 129, "contact_atoms_over_3.6_angstrom_from_the_semiconductors": 102, "structure_from_the_learned_potential": {"lattice_angstrom": [[4.468, 8.936, 0.0], [-8.936, 4.468, 0.0], [-1.834, 5.492, 45.465]], "species": ["Ni", "Ni", "Ni", "Ni", "Ni", "Ni", "Ni", "Ni", "Ni", "Ni", "Ni", "Ni", "Ni", "Ni", "Ni", "Ni", "Si", "Si", "Si", "Si", "Si", "Si", "Si", "Si", "Hf", "Hf", "Hf", "Hf", "Hf", "Hf", "Hf", "Hf", "Ni", "Te", "Te", "Te", "Te", "Te", "Te", "Cd", "Cd", "Cd", "Cd", "Cd", "Te", "Te", "Te", "Te", "Te", "Zn", "Zn", "Zn", "Zn", "Zn", "Te", "Te", "Te", "Te", "Te", "Cd", "Cd", "Cd", "Cd", "Cd", "Te", "Te", "Te", "Te", "Te", "Zn", "Zn", "Zn", "Zn", "Zn", "Te", "Te", "Te", "Te", "Te", "Cd", "Cd", "Cd", "Cd", "Cd", "Te", "Te", "Te", "Te", "Te", "Zn", "Zn", "Zn", "Zn", "Zn", "Te", "Te", "Te", "Te", "Te", "Cd", "Cd", "Cd", "Cd", "Cd", "Te", "Te", "Te", "Te", "Te", "Zn", "Zn", "Zn", "Zn", "Te", "Te", "Te", "Te", "Te", "Te", "Te", "Zn", "Hf", "Hf", "Hf", "Hf", "Hf", "Hf", "Hf", "Hf", "Si", "Si", "Si", "Si", "Si", "Si", "Si", "Si", "Ni", "Ni", "Ni", "Ni", "Ni", "Ni", "Ni", "Ni", "Ni", "Ni", "Ni", "Ni", "Ni", "Ni", "Ni", "Ni", "Si", "Si", "Si", "Si", "Si", "Si", "Si", "Si", "Hf", "Hf", "Hf", "Hf", "Hf", "Hf", "Hf", "Hf", "Si", "Si", "Si", "Si", "Si", "Si", "Si", "Si", "Ni", "Ni", "Ni", "Ni", "Ni", "Ni", "Ni", "Ni", "Ni", "Ni", "Ni", "Ni", "Ni", "Ni", "Ni", "Ni", "Si", "Si", "Si", "Si", "Si", "Si", "Si", "Si", "Hf", "Hf", "Hf", "Hf", "Hf", "Hf", "Hf", "Hf", "Si", "Si", "Si", "Si", "Si", "Si", "Si", "Si"], "cartesian_positions_angstrom": [[0.612, 8.211, -18.659], [-0.553, 5.949, -18.618], [-1.664, 9.37, -18.589], [2.83, 7.055, -18.589], [-0.524, 0.392, -18.586], [-2.776, 1.5, -18.57], [-2.833, 7.1, -18.56], [-5.01, 2.634, -18.542], [-1.71, 3.735, -18.542], [0.55, 2.635, -18.531], [-3.924, 4.887, -18.502], [-6.142, 6.004, -18.503], [-7.243, 3.751, -18.496], [1.686, 4.875, -18.49], [-5.038, 8.252, -18.485], [-3.879, 10.47, -18.452], [-1.053, 7.646, -17.296], [2.292, 8.7, -17.184], [-0.042, 4.323, -17.145], [-3.363, 3.134, -17.068], [-7.844, 5.435, -17.053], [-2.154, 11.02, -17.014], [-5.587, 9.954, -17.001], [-4.499, 6.603, -16.98], [-2.263, 5.457, -16.26], [-5.562, 4.344, -16.249], [-3.258, 8.797, -16.229], [0.086, 9.745, -16.206], [-6.782, 7.734, -16.173], [-1.151, 2.044, -16.187], [1.084, 6.572, -16.076], [-4.389, 12.14, -15.942], [-0.32, 4.173, -14.964], [-1.237, 7.648, -14.371], [2.346, 8.878, -14.105], [-3.968, 10.057, -13.803], [-6.896, 4.513, -13.736], [-2.486, 4.185, -13.625], [1.662, 4.53, -13.575], [-2.184, 11.213, -11.972], [-6.744, 6.691, -11.925], [-2.195, 1.91, -11.883], [2.364, 6.82, -11.853], [-2.121, 6.424, -11.853], [-4.454, 6.74, -10.292], [-0.006, 11.109, -10.231], [-0.006, 2.208, -10.159], [0.076, 6.715, -10.15], [-4.405, 11.245, -10.092], [-4.462, 4.49, -8.786], [-4.481, 8.955, -8.728], [0.005, 4.471, -8.695], [-0.032, 8.932, -8.673], [-0.0, 0.026, -8.612], [-6.656, 4.474, -7.257], [2.237, 4.456, -7.257], [2.203, 8.946, -7.226], [-2.253, 4.472, -7.289], [-2.265, 8.93, -7.254], [-2.234, 11.169, -5.514], [-6.702, 6.702, -5.514], [2.234, 6.702, -5.514], [-2.234, 2.234, -5.514], [-2.234, 6.702, -5.514], [0.0, 11.169, -3.791], [-4.468, 6.702, -3.791], [-4.468, 11.169, -3.791], [0.0, 2.234, -3.791], [0.0, 6.702, -3.791], [-4.468, 4.468, -2.326], [-4.468, 8.936, -2.326], [0.0, 0.0, -2.326], [0.0, 4.468, -2.326], [0.0, 8.936, -2.326], [-6.702, 4.468, -0.862], [2.234, 4.468, -0.862], [2.234, 8.936, -0.862], [-2.234, 4.468, -0.862], [-2.234, 8.936, -0.862], [-2.234, 11.169, 0.862], [-6.702, 6.702, 0.862], [2.234, 6.702, 0.862], [-2.234, 2.234, 0.862], [-2.234, 6.702, 0.862], [0.0, 11.169, 2.586], [-4.468, 6.702, 2.586], [-4.468, 11.169, 2.586], [0.0, 2.234, 2.586], [0.0, 6.702, 2.586], [-4.468, 4.468, 4.05], [-4.468, 8.936, 4.05], [0.0, 0.0, 4.05], [0.0, 4.468, 4.05], [0.0, 8.936, 4.05], [-6.702, 4.468, 5.514], [2.234, 4.468, 5.514], [2.234, 8.936, 5.514], [-2.234, 4.468, 5.514], [-2.234, 8.936, 5.514], [-2.422, 11.194, 7.268], [-6.788, 6.682, 7.303], [2.273, 6.707, 7.27], [-2.188, 2.225, 7.137], [-2.112, 6.7, 7.303], [-0.109, 2.571, 8.892], [0.091, 6.426, 8.981], [0.002, 10.96, 8.81], [-4.517, 11.197, 9.134], [-4.389, 6.423, 9.136], [4.014, 9.164, 9.873], [0.179, 8.702, 10.134], [-3.957, 4.094, 10.281], [-3.916, 7.243, 11.618], [2.081, 9.175, 11.933], [-1.569, 8.194, 12.078], [-8.055, 5.753, 12.096], [-1.961, 4.261, 12.439], [1.493, 5.355, 12.657], [-5.207, 3.158, 12.646], [-4.103, 10.947, 12.805], [-5.864, 6.619, 12.87], [-2.956, 2.028, 14.291], [0.391, 3.113, 14.323], [-0.756, 6.417, 14.335], [2.581, 7.569, 14.378], [-7.363, 4.214, 14.445], [-1.849, 9.858, 14.449], [-3.978, 5.258, 14.47], [-5.19, 8.765, 14.487], [0.38, 8.7, 15.277], [-0.73, 0.878, 15.276], [-2.955, 7.567, 15.311], [-6.268, 6.467, 15.32], [-1.788, 4.188, 15.463], [1.482, 5.33, 15.49], [-4.077, 10.951, 15.528], [-5.143, 3.09, 15.524], [-7.965, 5.9, 16.725], [2.068, 9.248, 16.735], [-1.281, 8.128, 16.747], [-4.61, 7.015, 16.781], [0.936, 7.05, 16.795], [-4.644, 12.651, 16.813], [-6.847, 8.104, 16.811], [-3.5, 9.227, 16.821], [-2.383, 5.91, 16.822], [-5.734, 4.808, 16.831], [-1.249, 2.5, 16.83], [-0.14, 10.32, 16.841], [-5.762, 10.371, 16.858], [-2.385, 11.487, 16.888], [-3.472, 3.658, 16.893], [-0.158, 4.769, 16.899], [-7.424, 4.257, 18.184], [-1.826, 9.78, 18.191], [-2.93, 1.952, 18.198], [2.615, 7.602, 18.181], [-5.18, 8.677, 18.186], [-4.057, 5.355, 18.195], [-0.72, 6.484, 18.192], [0.426, 3.066, 18.193], [-0.709, 0.865, 19.344], [-4.068, 10.929, 19.324], [-5.179, 3.101, 19.328], [0.399, 8.689, 19.346], [1.519, 5.338, 19.324], [-6.284, 6.452, 19.345], [-2.951, 7.572, 19.336], [-1.819, 4.214, 19.336], [-7.414, 4.217, 20.484], [-1.835, 9.803, 20.488], [-2.942, 1.979, 20.494], [2.633, 7.57, 20.484], [-5.183, 8.693, 20.485], [-4.053, 5.329, 20.489], [-0.71, 6.452, 20.49], [0.413, 3.1, 20.49], [-4.625, 12.598, 21.864], [-3.51, 9.247, 21.866], [-0.154, 10.355, 21.863], [0.962, 7.013, 21.874], [-6.853, 8.133, 21.871], [-5.735, 4.773, 21.856], [-2.381, 5.89, 21.867], [-1.263, 2.539, 21.868], [-7.971, 5.89, 21.868], [-2.394, 11.477, 21.864], [-3.496, 3.656, 21.869], [2.081, 9.242, 21.878], [-5.744, 10.366, 21.87], [-4.618, 7.011, 21.857], [-1.27, 8.128, 21.869], [-0.145, 4.777, 21.87], [-0.708, 0.867, 23.259], [-4.072, 10.925, 23.245], [-5.18, 3.096, 23.23], [0.402, 8.687, 23.26], [1.522, 5.342, 23.262], [-6.289, 6.448, 23.232], [-2.947, 7.566, 23.241], [-1.815, 4.214, 23.247], [-2.942, 1.982, 24.39], [2.631, 7.579, 24.422], [-7.415, 4.215, 24.403], [-1.841, 9.799, 24.382], [-0.713, 6.457, 24.411], [0.422, 3.1, 24.4], [-5.182, 8.687, 24.394], [-4.05, 5.324, 24.382], [-0.735, 0.892, 25.567], [-4.094, 10.908, 25.541], [-5.16, 3.062, 25.515], [0.4, 8.7, 25.569], [1.516, 5.345, 25.569], [-6.284, 6.465, 25.519], [-2.945, 7.569, 25.536], [-1.79, 4.193, 25.543]]}, "structure_relaxed_in_r2scan": {"lattice_angstrom": [[4.468, 8.936, 0.0], [-8.936, 4.468, 0.0], [-1.832, 5.493, 45.486]], "species": ["Ni", "Ni", "Ni", "Ni", "Ni", "Ni", "Ni", "Ni", "Ni", "Ni", "Ni", "Ni", "Ni", "Ni", "Ni", "Ni", "Si", "Si", "Si", "Si", "Si", "Si", "Si", "Si", "Hf", "Hf", "Hf", "Hf", "Hf", "Hf", "Hf", "Hf", "Ni", "Te", "Te", "Te", "Te", "Te", "Te", "Cd", "Cd", "Cd", "Cd", "Cd", "Te", "Te", "Te", "Te", "Te", "Zn", "Zn", "Zn", "Zn", "Zn", "Te", "Te", "Te", "Te", "Te", "Cd", "Cd", "Cd", "Cd", "Cd", "Te", "Te", "Te", "Te", "Te", "Zn", "Zn", "Zn", "Zn", "Zn", "Te", "Te", "Te", "Te", "Te", "Cd", "Cd", "Cd", "Cd", "Cd", "Te", "Te", "Te", "Te", "Te", "Zn", "Zn", "Zn", "Zn", "Zn", "Te", "Te", "Te", "Te", "Te", "Cd", "Cd", "Cd", "Cd", "Cd", "Te", "Te", "Te", "Te", "Te", "Zn", "Zn", "Zn", "Zn", "Te", "Te", "Te", "Te", "Te", "Te", "Te", "Zn", "Hf", "Hf", "Hf", "Hf", "Hf", "Hf", "Hf", "Hf", "Si", "Si", "Si", "Si", "Si", "Si", "Si", "Si", "Ni", "Ni", "Ni", "Ni", "Ni", "Ni", "Ni", "Ni", "Ni", "Ni", "Ni", "Ni", "Ni", "Ni", "Ni", "Ni", "Si", "Si", "Si", "Si", "Si", "Si", "Si", "Si", "Hf", "Hf", "Hf", "Hf", "Hf", "Hf", "Hf", "Hf", "Si", "Si", "Si", "Si", "Si", "Si", "Si", "Si", "Ni", "Ni", "Ni", "Ni", "Ni", "Ni", "Ni", "Ni", "Ni", "Ni", "Ni", "Ni", "Ni", "Ni", "Ni", "Ni", "Si", "Si", "Si", "Si", "Si", "Si", "Si", "Si", "Hf", "Hf", "Hf", "Hf", "Hf", "Hf", "Hf", "Hf", "Si", "Si", "Si", "Si", "Si", "Si", "Si", "Si"], "cartesian_positions_angstrom": [[0.613, 8.215, -18.66], [-0.549, 5.942, -18.609], [-1.659, 9.376, -18.591], [2.834, 7.046, -18.608], [-0.521, 0.394, -18.577], [-2.778, 1.501, -18.555], [-2.831, 7.108, -18.581], [-5.006, 2.642, -18.56], [-1.716, 3.731, -18.552], [0.544, 2.644, -18.537], [-3.923, 4.882, -18.533], [-6.152, 6.004, -18.529], [-7.236, 3.761, -18.493], [1.681, 4.87, -18.491], [-5.038, 8.268, -18.523], [-3.865, 10.481, -18.453], [-1.061, 7.648, -17.311], [2.297, 8.688, -17.201], [-0.044, 4.322, -17.144], [-3.377, 3.137, -17.047], [-7.848, 5.451, -17.037], [-2.134, 11.029, -17.002], [-5.578, 9.959, -16.999], [-4.507, 6.606, -17.032], [-2.272, 5.46, -16.275], [-5.567, 4.359, -16.223], [-3.26, 8.801, -16.246], [0.101, 9.734, -16.193], [-6.768, 7.744, -16.17], [-1.158, 2.051, -16.164], [1.087, 6.567, -16.103], [-4.392, 12.155, -15.945], [-0.356, 4.221, -14.934], [-1.242, 7.63, -14.419], [2.343, 8.968, -14.079], [-3.979, 10.05, -13.802], [-6.868, 4.485, -13.711], [-2.537, 4.204, -13.622], [1.636, 4.4, -13.545], [-2.188, 11.176, -11.955], [-6.729, 6.632, -11.88], [-2.191, 1.925, -11.87], [2.407, 6.724, -11.946], [-2.116, 6.396, -11.857], [-4.437, 6.741, -10.261], [-0.006, 11.108, -10.22], [-0.006, 2.21, -10.136], [0.11, 6.72, -10.187], [-4.416, 11.251, -10.092], [-4.462, 4.488, -8.776], [-4.484, 8.962, -8.722], [0.009, 4.489, -8.705], [-0.031, 8.922, -8.684], [-0.011, 0.027, -8.607], [-6.661, 4.472, -7.25], [2.235, 4.459, -7.249], [2.199, 8.944, -7.22], [-2.244, 4.473, -7.28], [-2.259, 8.929, -7.25], [-2.234, 11.169, -5.514], [-6.702, 6.702, -5.514], [2.234, 6.702, -5.514], [-2.234, 2.234, -5.514], [-2.234, 6.702, -5.514], [0.0, 11.169, -3.791], [-4.468, 6.702, -3.791], [-4.468, 11.169, -3.791], [0.0, 2.234, -3.791], [0.0, 6.702, -3.791], [-4.468, 4.468, -2.326], [-4.468, 8.936, -2.326], [0.0, 0.0, -2.326], [0.0, 4.468, -2.326], [0.0, 8.936, -2.326], [-6.702, 4.468, -0.862], [2.234, 4.468, -0.862], [2.234, 8.936, -0.862], [-2.234, 4.468, -0.862], [-2.234, 8.936, -0.862], [-2.234, 11.169, 0.862], [-6.702, 6.702, 0.862], [2.234, 6.702, 0.862], [-2.234, 2.234, 0.862], [-2.234, 6.702, 0.862], [0.0, 11.169, 2.586], [-4.468, 6.702, 2.586], [-4.468, 11.169, 2.586], [0.0, 2.234, 2.586], [0.0, 6.702, 2.586], [-4.468, 4.468, 4.05], [-4.468, 8.936, 4.05], [0.0, 0.0, 4.05], [0.0, 4.468, 4.05], [0.0, 8.936, 4.05], [-6.702, 4.468, 5.514], [2.234, 4.468, 5.514], [2.234, 8.936, 5.514], [-2.234, 4.468, 5.514], [-2.234, 8.936, 5.514], [-2.428, 11.198, 7.259], [-6.817, 6.678, 7.287], [2.27, 6.71, 7.268], [-2.212, 2.225, 7.144], [-2.108, 6.704, 7.304], [-0.124, 2.563, 8.89], [0.099, 6.425, 8.978], [-0.019, 10.964, 8.829], [-4.513, 11.19, 9.127], [-4.403, 6.462, 9.107], [4.003, 9.153, 9.876], [0.186, 8.693, 10.153], [-3.96, 4.138, 10.248], [-3.932, 7.277, 11.597], [2.091, 9.17, 11.928], [-1.563, 8.181, 12.079], [-8.022, 5.766, 12.069], [-1.99, 4.274, 12.474], [1.502, 5.313, 12.729], [-5.179, 3.175, 12.691], [-4.103, 10.913, 12.795], [-5.859, 6.617, 12.896], [-2.948, 2.009, 14.305], [0.357, 3.089, 14.315], [-0.773, 6.42, 14.343], [2.607, 7.574, 14.372], [-7.378, 4.204, 14.422], [-1.848, 9.85, 14.438], [-3.985, 5.281, 14.486], [-5.164, 8.755, 14.497], [0.383, 8.693, 15.263], [-0.736, 0.869, 15.283], [-2.962, 7.571, 15.314], [-6.265, 6.468, 15.329], [-1.778, 4.191, 15.473], [1.487, 5.335, 15.459], [-4.063, 10.958, 15.524], [-5.162, 3.08, 15.52], [-7.972, 5.902, 16.693], [2.064, 9.243, 16.724], [-1.276, 8.127, 16.728], [-4.61, 7.019, 16.795], [0.94, 7.043, 16.779], [-4.641, 12.648, 16.82], [-6.847, 8.114, 16.78], [-3.504, 9.232, 16.83], [-2.384, 5.912, 16.816], [-5.735, 4.805, 16.809], [-1.246, 2.498, 16.826], [-0.139, 10.318, 16.83], [-5.761, 10.374, 16.837], [-2.387, 11.486, 16.899], [-3.474, 3.655, 16.862], [-0.145, 4.778, 16.886], [-7.422, 4.267, 18.177], [-1.82, 9.773, 18.188], [-2.93, 1.956, 18.192], [2.616, 7.598, 18.179], [-5.192, 8.686, 18.185], [-4.059, 5.342, 18.186], [-0.716, 6.486, 18.187], [0.43, 3.072, 18.182], [-0.708, 0.868, 19.348], [-4.067, 10.929, 19.339], [-5.18, 3.096, 19.34], [0.404, 8.689, 19.35], [1.522, 5.345, 19.343], [-6.287, 6.458, 19.34], [-2.952, 7.571, 19.336], [-1.816, 4.217, 19.343], [-7.41, 4.224, 20.482], [-1.835, 9.799, 20.49], [-2.941, 1.982, 20.492], [2.636, 7.578, 20.486], [-5.18, 8.694, 20.487], [-4.057, 5.33, 20.487], [-0.71, 6.458, 20.49], [0.418, 3.106, 20.487], [-4.62, 12.602, 21.866], [-3.51, 9.251, 21.875], [-0.154, 10.359, 21.86], [0.964, 7.015, 21.877], [-6.852, 8.139, 21.874], [-5.733, 4.772, 21.864], [-2.383, 5.889, 21.868], [-1.262, 2.546, 21.865], [-7.97, 5.896, 21.868], [-2.392, 11.48, 21.861], [-3.496, 3.658, 21.872], [2.083, 9.248, 21.885], [-5.742, 10.37, 21.87], [-4.618, 7.011, 21.855], [-1.271, 8.129, 21.876], [-0.146, 4.781, 21.871], [-0.704, 0.872, 23.261], [-4.069, 10.93, 23.25], [-5.183, 3.092, 23.236], [0.401, 8.69, 23.26], [1.525, 5.345, 23.262], [-6.289, 6.454, 23.235], [-2.951, 7.566, 23.246], [-1.814, 4.218, 23.253], [-2.939, 1.986, 24.397], [2.636, 7.585, 24.43], [-7.412, 4.22, 24.415], [-1.84, 9.795, 24.405], [-0.709, 6.461, 24.418], [0.421, 3.106, 24.401], [-5.178, 8.692, 24.419], [-4.05, 5.325, 24.387], [-0.726, 0.908, 25.573], [-4.083, 10.914, 25.551], [-5.158, 3.064, 25.526], [0.398, 8.708, 25.573], [1.512, 5.347, 25.57], [-6.278, 6.468, 25.529], [-2.947, 7.558, 25.55], [-1.787, 4.205, 25.556]]}}], "notes_on_the_results": {"notes": ["in cells 1, 2 and 3 the two interfaces together are rich in the semiconductor's anions, as the search could choose among a face's endings and add atoms; a real contact with fewer to draw on could have another barrier", "the chemical potentials given are in the middle of the range that the two crystals allow; the search could add or remove atoms at those, as if from a reservoir, and the interface energy includes what that gained; had the two crystals been their only source, with pure elements left over, the same cells would give about 2.5 J/m², or less if those elements reacted in turn"]}, "run_times": ["structure search with the learned potential PET-MAD, 3 runs (178 to 232 atoms): 969 to 1,137 s each on 16 vCPUs (AMD EPYC).", "r²SCAN relaxation in our DFT code, 2 runs (217 to 232 atoms): 273 to 294 s each on 60 vCPUs (AMD EPYC).", "r²SCAN single point in our DFT code (232 atoms): 1,096 s on 60 vCPUs (AMD EPYC).", "r²SCAN relaxation in our DFT code (178 atoms): 336 s on 16 vCPUs (AMD EPYC).", "r²SCAN single point in our DFT code, 2 runs (178 to 217 atoms): 314 to 485 s each on 60 vCPUs (AMD EPYC)."]}